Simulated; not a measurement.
{"formula": "RbHg2InF8", "space_group": "P-1", "property": "orbital make-up of the electronic states", "method": {"name": "r²SCAN, with Löwdin's projections of the states", "program": "our DFT code", "known_error": "In our tests on 61 crystals, our DFT code and VASP agreed within 0.05 eV on a centre and 1 point on a share nine times in ten, but another choice of orbitals often changes a share by 10 to 60% of itself, and typically moves a centre by 0.1 eV, or by 0.3 for an early metal's d and 0.7 for a metal's p."}, "notes": ["Our DFT code projects the states on free atoms' orbitals, made orthogonal by Löwdin's method, and our own script averages over energy, so counts and shares are approximate.", "A shell's centre is the mean energy of the middle 80% of its filled states, over all its element's atoms, and its marks are the means around their 10% and 90% points. Its count includes its share of the bonds, so a formally empty shell has one too.", "What a shell has below the lowest energy that is counted, as in the 2s bands of N, O and F, is left out, so its count can be short.", "Energies are from the valence-band top, and states are counted down to −12 eV, or −17 for Rb 4p, Hg 5d and In 5s. A shell may have gaps between its marks, so its centre is a mean and needn't be a level. Weight in a distant band can pull a mark far out, and the centre too.", "The shares of the highest filled and the lowest empty state are means over any states that are degenerate with them. Those within 0.3 eV can differ, since a flatter band nearby can outweigh that state.", "These states are calculated without spin–orbit coupling, which would split Hg 5d, In 5p and Rb 4p.", "The remaining notes are on the crystal's structure and ground state.", "The gap of a halide in r²SCAN is typically 25 to 35% too narrow, by our tests."], "caution": "Some of these results are doubtful; see the notes after them.", "structure": {"cell": {"a": 4.693, "b": 5.609, "c": 7.847, "alpha": 80.11, "beta": 85.06, "gamma": 88.77}, "sites": [["Rb", "1a", 0, 0, 0], ["Hg", "2i", 0.4456, 0.4652, 0.2444], ["In", "1b", 0, 0, 0.5], ["F", "2i", 0.0852, 0.7378, 0.716], ["F", "2i", 0.153, 0.7911, 0.3229], ["F", "2i", 0.3723, 0.2222, 0.4809], ["F", "2i", 0.4757, 0.2738, 0.9784]], "relaxed_in": "r²SCAN", "starting_structure": "a calculated one from the Alexandria database"}, "values": {"filled_shells": {"Rb 4p": {"electrons_per_atom": 6.0, "centre_eV": -7.14, "lower_mark_eV": -7.2, "upper_mark_eV": -6.5}, "Hg 5d": {"electrons_per_atom": 9.9, "centre_eV": -3.98, "lower_mark_eV": -5.3, "upper_mark_eV": -1.4}, "In 5s": {"electrons_per_atom": 0.4, "centre_eV": -4.82, "lower_mark_eV": -5.7, "upper_mark_eV": -3.1}, "In 5p": {"electrons_per_atom": 0.5, "centre_eV": -3.15, "lower_mark_eV": -5.0, "upper_mark_eV": -1.7}, "F 2p": {"electrons_per_atom": 5.7, "centre_eV": -2.23, "lower_mark_eV": -4.7, "upper_mark_eV": -1.0}}, "shares_within_0.3_eV_of_the_valence_band_top_percent": {"F 2p": 65, "Hg 5d": 30, "the rest": 5}, "shares_within_0.3_eV_of_the_conduction_band_bottom_percent": {"F 2p": 17, "In 5s": 9, "Hg 5d": 5, "In 5p": 1, "the rest": 68}, "shares_of_the_highest_filled_state_percent": {"F 2p": 67, "Hg 5d": 29, "the rest": 4}, "shares_of_the_lowest_empty_state_percent": {"F 2p": 16, "In 5s": 9, "Hg 5d": 6, "the rest": 69}}, "ground_state": {"method": "r²SCAN", "program": "our DFT code", "energy_above_hull_meV_per_atom": 64, "magnetic_order": "none"}, "notes_on_the_results": {"notes": ["The highest energy at which Rb 4p holds most of the states is −7.05 eV, and the next band begins 1.20 eV above that.", "The rest of the states lies in shells that aren't named, such as most elements' outer s, or in no orbital, as between the atoms. At the conduction-band bottom it is so large that the named shells are a poor description. Most metals' empty p shells aren't projected on, so their neighbours' counts and shares take in part of that weight."]}, "run_times": {"this_property": ["Our DFT code, r²SCAN single point with density of states (12 atoms, 120 k-points, 960-point k-mesh for the density of states): 76 s on 16 vCPUs (Intel Xeon)."]}}